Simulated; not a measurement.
{"material": "TiN(001) on Pt₂Si(101) (ThH₂ structure)", "family": "metal films on silicides and a germanide", "design": {"metal": "TiN(001)", "substrate": "Pt2Si(101)"}, "interface": "TiN(001) on Pt₂Si(101) (ThH₂ structure)", "metal_structure": "rock salt", "model": "A clean film on a clean face, at 0 K. It is strained to a common cell with at least six of its atoms to a layer, and never to a smaller one or a multiple of that, even where the two lattices match, so it usually meets the face at many different sites. The work of adhesion is the work to part them, or twice the metal's surface energy if that is less. The contact angle follows from it by the Young–Dupré equation.", "method": "r²SCAN+rVV10 with PAW at 450 eV, in the DFT code. The learned potential PET-MAD searched for the face's reconstruction and the film's placing, and DFT relaxed the lowest that it found, with the ceramic's lower half held and the film's outer layers rigid. There is no dipole correction. Each material's crystal and surface energy, and an insulator's band edges, were calculated once beforehand, and aren't among this design's timed runs.", "check_against_measurements": {"summary": "No measurement of wetting was found for these crystals, so the values are unchecked. On insulating oxides and halides, the same method's changes were 0.73 J/m² off, against 0.84 for predicting none.", "properties": {}}, "warnings": ["The film is perfectly ordered, and none of its elements is let gather at a face. Its contact angle is only formal."], "work_of_adhesion_J_per_m2": 1.88, "work_to_part_J_per_m2": 1.88, "work_to_part_before_sides_relax_J_per_m2": 2.47, "work_to_part_by_PET_MAD_J_per_m2": 1.15, "given_back_as_sides_relax_J_per_m2": {"film": 0.48, "ceramic": 0.11}, "contact_angle_degrees": 87, "metal_surface_energy_J_per_m2": 1.78, "ceramic_surface_energy_mean_of_both_faces_J_per_m2": 1.71, "first_layer_above_highest_ceramic_atom_angstrom": 2.18, "first_layer_to_nearest_ceramic_atom": {"N–Pt": {"least_angstrom": 2.16, "mean_angstrom": 2.91, "film_atoms": 11, "film_atoms_near_the_least": 2, "near_means_within_angstrom": 0.35}, "N–Si": {"least_angstrom": 3.18, "mean_angstrom": 3.46, "film_atoms": 11, "film_atoms_near_the_least": 6, "near_means_within_angstrom": 0.35}, "Ti–Pt": {"least_angstrom": 2.6, "mean_angstrom": 2.84, "film_atoms": 11, "film_atoms_near_the_least": 7, "near_means_within_angstrom": 0.35}, "Ti–Si": {"least_angstrom": 2.96, "mean_angstrom": 3.36, "film_atoms": 11, "film_atoms_near_the_least": 4, "near_means_within_angstrom": 0.35}}, "in_the_top_angstrom_of_a_cell_of_the_bare_face": "1 Pt and 1 Si", "area_angstrom2": 98.0, "film_principal_strains": [0.0321, -0.0326], "angle_as_laid_between_film_shortest_in_plane_bond_and_face_shortest_repeat_degrees": 38.8, "k_mesh": [4, 2, 1], "crystals": ["Pt₂Si is indexed in I4/mmm, with a = 3.935 Å, c = 5.933 Å, as DFT relaxed it. It started from the Crystallography Open Database's entry 1539010, which PET-MAD relaxed first."], "structure_relaxed_by_PET_MAD": {"cell_angstrom": [[-5.97, -3.444, 0.0], [4.588, -13.775, 0.0], [0.0, 0.0, 27.676]], "elements": ["Pt", "Pt", "Pt", "Pt", "Pt", "Pt", "Pt", "Si", "Si", "Si", "Si", "Si", "Si", "Si", "Pt", "Pt", "Pt", "Pt", "Pt", "Pt", "Pt", "Pt", "Pt", "Pt", "Pt", "Pt", "Pt", "Pt", "Si", "Si", "Si", "Si", "Si", "Si", "Si", "Pt", "Pt", "Pt", "Pt", "Pt", "Pt", "Pt", "Pt", "Pt", "Pt", "Pt", "Pt", "Pt", "Pt", "Si", "Si", "Si", "Si", "Si", "Si", "Si", "Pt", "Pt", "Pt", "Pt", "Pt", "Pt", "Pt", "Ti", "Ti", "Ti", "Ti", "Ti", "Ti", "Ti", "Ti", "Ti", "Ti", "Ti", "N", "N", "N", "N", "N", "N", "N", "N", "N", "N", "N", "Ti", "Ti", "Ti", "Ti", "Ti", "Ti", "Ti", "Ti", "Ti", "Ti", "Ti", "N", "N", "N", "N", "N", "N", "N", "N", "N", "N", "N", "Ti", "Ti", "Ti", "Ti", "Ti", "Ti", "Ti", "Ti", "Ti", "Ti", "Ti", "N", "N", "N", "N", "N", "N", "N", "N", "N", "N", "N", "Ti", "Ti", "Ti", "Ti", "Ti", "Ti", "Ti", "Ti", "Ti", "Ti", "Ti", "N", "N", "N", "N", "N", "N", "N", "N", "N", "N", "N"], "positions_angstrom": [[-0.144, -11.161, 5.5], [1.759, -7.718, 5.5], [-2.308, -7.718, 5.5], [-0.405, -4.274, 5.5], [-4.472, -4.274, 5.5], [2.019, -14.605, 5.5], [-2.048, -14.605, 5.5], [-2.147, -12.301, 6.004], [-0.244, -8.858, 6.004], [1.659, -5.414, 6.004], [-2.408, -5.414, 6.004], [-0.505, -1.97, 6.004], [0.016, -15.745, 6.004], [1.92, -12.301, 6.004], [-0.046, -13.462, 6.941], [1.857, -10.019, 6.941], [-2.21, -10.019, 6.941], [-0.307, -6.575, 6.941], [-4.374, -6.575, 6.941], [-2.471, -3.131, 6.941], [4.021, -13.462, 6.941], [-2.08, -12.338, 8.523], [-0.176, -8.895, 8.523], [1.727, -5.451, 8.523], [-2.34, -5.451, 8.523], [-0.437, -2.007, 8.523], [0.084, -15.782, 8.523], [1.987, -12.338, 8.523], [-0.0, -13.487, 9.353], [1.903, -10.043, 9.353], [-2.164, -10.043, 9.353], [-0.26, -6.599, 9.353], [-4.328, -6.599, 9.353], [-2.424, -3.156, 9.353], [4.067, -13.487, 9.353], [-0.091, -11.199, 10.194], [1.802, -7.769, 10.2], [-2.271, -7.737, 10.192], [-0.38, -4.285, 10.196], [-4.447, -4.287, 10.186], [2.08, -14.612, 10.182], [-1.98, -14.618, 10.18], [0.068, -13.503, 11.818], [1.94, -10.126, 11.798], [-2.154, -10.05, 11.745], [-0.254, -6.613, 11.754], [-4.318, -6.592, 11.762], [-2.482, -3.113, 11.781], [4.074, -13.432, 11.817], [-0.034, -11.228, 12.729], [1.879, -7.778, 12.703], [-2.216, -7.76, 12.743], [-0.324, -4.318, 12.72], [-4.412, -4.254, 12.713], [2.107, -14.626, 12.682], [-1.974, -14.648, 12.675], [-2.032, -12.335, 13.26], [-0.157, -8.925, 13.214], [1.719, -5.472, 13.23], [-2.328, -5.423, 13.234], [-0.401, -2.022, 13.224], [0.087, -15.758, 13.5], [2.013, -12.334, 13.578], [-1.576, -4.909, 15.811], [0.154, -2.411, 15.789], [-4.062, -3.392, 15.848], [-0.873, -8.962, 15.797], [0.893, -6.466, 15.804], [-3.336, -7.399, 15.771], [-0.201, -13.016, 15.795], [1.594, -10.478, 15.832], [-2.601, -11.452, 15.823], [2.296, -14.644, 15.682], [-1.921, -15.555, 15.797], [-1.974, -2.892, 15.877], [-0.208, -0.363, 15.88], [0.174, -15.068, 15.77], [-1.202, -6.932, 15.876], [0.494, -4.422, 15.865], [-3.736, -5.389, 15.858], [-0.502, -10.985, 15.903], [1.275, -8.47, 15.874], [-2.936, -9.434, 15.859], [1.938, -12.575, 15.792], [-2.277, -13.516, 15.877], [-3.708, -5.381, 17.965], [-1.954, -2.861, 17.951], [-0.212, -0.364, 17.946], [-2.969, -9.43, 17.959], [-1.227, -6.934, 17.954], [0.524, -4.425, 17.956], [-2.266, -13.513, 17.959], [-0.506, -11.001, 17.958], [1.248, -8.488, 17.967], [0.192, -15.069, 17.952], [1.935, -12.581, 17.955], [-1.594, -4.905, 17.912], [0.152, -2.397, 17.913], [-4.061, -3.335, 17.91], [-0.856, -8.962, 17.915], [0.893, -6.454, 17.904], [-3.336, -7.406, 17.894], [-0.161, -13.04, 17.889], [1.598, -10.536, 17.905], [-2.612, -11.472, 17.918], [2.282, -14.606, 17.864], [-1.925, -15.548, 17.894], [-1.582, -4.898, 20.064], [0.172, -2.394, 20.064], [-4.045, -3.333, 20.064], [-0.874, -8.968, 20.064], [0.88, -6.464, 20.064], [-3.336, -7.403, 20.064], [-0.165, -13.038, 20.064], [1.589, -10.533, 20.064], [-2.628, -11.472, 20.064], [2.297, -14.603, 20.064], [-1.919, -15.542, 20.064], [-1.936, -2.863, 20.064], [-0.182, -0.359, 20.064], [0.189, -15.073, 20.064], [-1.228, -6.933, 20.064], [0.526, -4.429, 20.064], [-3.69, -5.368, 20.064], [-0.519, -11.003, 20.064], [1.234, -8.498, 20.064], [-2.982, -9.438, 20.064], [1.943, -12.568, 20.064], [-2.273, -13.507, 20.064], [-3.69, -5.368, 22.176], [-1.936, -2.863, 22.176], [-0.182, -0.359, 22.176], [-2.982, -9.438, 22.176], [-1.228, -6.933, 22.176], [0.526, -4.429, 22.176], [-2.273, -13.507, 22.176], [-0.519, -11.003, 22.176], [1.234, -8.498, 22.176], [0.189, -15.073, 22.176], [1.943, -12.568, 22.176], [-1.582, -4.898, 22.176], [0.172, -2.394, 22.176], [-4.045, -3.333, 22.176], [-0.874, -8.968, 22.176], [0.88, -6.464, 22.176], [-3.336, -7.403, 22.176], [-0.165, -13.038, 22.176], [1.589, -10.533, 22.176], [-2.628, -11.472, 22.176], [2.297, -14.603, 22.176], [-1.919, -15.542, 22.176]]}, "structure_relaxed_by_DFT": {"cell_angstrom": [[-5.97, -3.444, 0.0], [4.588, -13.775, 0.0], [0.0, 0.0, 27.676]], "elements": ["Pt", "Pt", "Pt", "Pt", "Pt", "Pt", "Pt", "Si", "Si", "Si", "Si", "Si", "Si", "Si", "Pt", "Pt", "Pt", "Pt", "Pt", "Pt", "Pt", "Pt", "Pt", "Pt", "Pt", "Pt", "Pt", "Pt", "Si", "Si", "Si", "Si", "Si", "Si", "Si", "Pt", "Pt", "Pt", "Pt", "Pt", "Pt", "Pt", "Pt", "Pt", "Pt", "Pt", "Pt", "Pt", "Pt", "Si", "Si", "Si", "Si", "Si", "Si", "Si", "Pt", "Pt", "Pt", "Pt", "Pt", "Pt", "Pt", "Ti", "Ti", "Ti", "Ti", "Ti", "Ti", "Ti", "Ti", "Ti", "Ti", "Ti", "N", "N", "N", "N", "N", "N", "N", "N", "N", "N", "N", "Ti", "Ti", "Ti", "Ti", "Ti", "Ti", "Ti", "Ti", "Ti", "Ti", "Ti", "N", "N", "N", "N", "N", "N", "N", "N", "N", "N", "N", "Ti", "Ti", "Ti", "Ti", "Ti", "Ti", "Ti", "Ti", "Ti", "Ti", "Ti", "N", "N", "N", "N", "N", "N", "N", "N", "N", "N", "N", "Ti", "Ti", "Ti", "Ti", "Ti", "Ti", "Ti", "Ti", "Ti", "Ti", "Ti", "N", "N", "N", "N", "N", "N", "N", "N", "N", "N", "N"], "positions_angstrom": [[-0.144, -11.161, 5.5], [1.759, -7.718, 5.5], [-2.308, -7.718, 5.5], [-0.405, -4.274, 5.5], [-4.472, -4.274, 5.5], [2.019, -14.605, 5.5], [-2.048, -14.605, 5.5], [-2.147, -12.301, 6.004], [-0.244, -8.858, 6.004], [1.659, -5.414, 6.004], [-2.408, -5.414, 6.004], [-0.505, -1.97, 6.004], [0.016, -15.745, 6.004], [1.92, -12.301, 6.004], [-0.046, -13.462, 6.941], [1.857, -10.019, 6.941], [-2.21, -10.019, 6.941], [-0.307, -6.575, 6.941], [-4.374, -6.575, 6.941], [-2.471, -3.131, 6.941], [4.021, -13.462, 6.941], [-2.08, -12.338, 8.523], [-0.176, -8.895, 8.523], [1.727, -5.451, 8.523], [-2.34, -5.451, 8.523], [-0.437, -2.007, 8.523], [0.084, -15.782, 8.523], [1.987, -12.338, 8.523], [0.0, -13.487, 9.353], [1.903, -10.043, 9.353], [-2.164, -10.043, 9.353], [-0.26, -6.599, 9.353], [-4.328, -6.599, 9.353], [-2.424, -3.156, 9.353], [4.067, -13.487, 9.353], [-0.082, -11.198, 10.196], [1.812, -7.77, 10.205], [-2.266, -7.739, 10.199], [-0.377, -4.29, 10.2], [-4.449, -4.292, 10.186], [2.083, -14.615, 10.179], [-1.974, -14.616, 10.174], [0.083, -13.499, 11.817], [1.957, -10.12, 11.807], [-2.142, -10.048, 11.752], [-0.252, -6.609, 11.76], [-4.332, -6.589, 11.764], [-2.483, -3.123, 11.77], [4.081, -13.431, 11.802], [-0.018, -11.22, 12.717], [1.886, -7.768, 12.701], [-2.223, -7.748, 12.736], [-0.341, -4.317, 12.708], [-4.427, -4.262, 12.714], [2.119, -14.635, 12.665], [-1.955, -14.644, 12.668], [-2.01, -12.333, 13.273], [-0.143, -8.918, 13.218], [1.716, -5.463, 13.253], [-2.345, -5.41, 13.264], [-0.419, -2.02, 13.241], [0.094, -15.757, 13.505], [2.047, -12.347, 13.594], [-1.556, -4.91, 15.75], [0.164, -2.415, 15.745], [-4.042, -3.408, 15.785], [-0.871, -8.974, 15.737], [0.896, -6.481, 15.747], [-3.326, -7.402, 15.712], [-0.204, -13.018, 15.734], [1.597, -10.477, 15.768], [-2.605, -11.456, 15.762], [2.311, -14.661, 15.616], [-1.905, -15.563, 15.763], [-1.977, -2.907, 15.842], [-0.197, -0.356, 15.845], [0.191, -15.062, 15.73], [-1.19, -6.943, 15.828], [0.494, -4.427, 15.81], [-3.747, -5.404, 15.816], [-0.49, -10.993, 15.851], [1.299, -8.474, 15.824], [-2.914, -9.449, 15.815], [1.937, -12.591, 15.733], [-2.282, -13.54, 15.837], [-3.698, -5.395, 17.891], [-1.932, -2.866, 17.885], [-0.216, -0.377, 17.879], [-2.97, -9.431, 17.879], [-1.227, -6.943, 17.881], [0.535, -4.438, 17.882], [-2.258, -13.514, 17.884], [-0.507, -11.008, 17.885], [1.246, -8.493, 17.894], [0.203, -15.076, 17.861], [1.941, -12.589, 17.855], [-1.587, -4.911, 17.848], [0.164, -2.405, 17.858], [-4.052, -3.343, 17.842], [-0.858, -8.97, 17.853], [0.893, -6.463, 17.84], [-3.332, -7.414, 17.836], [-0.16, -13.045, 17.826], [1.6, -10.542, 17.834], [-2.613, -11.477, 17.853], [2.289, -14.615, 17.81], [-1.916, -15.554, 17.838], [-1.581, -4.905, 19.994], [0.173, -2.4, 19.994], [-4.043, -3.339, 19.994], [-0.872, -8.974, 19.994], [0.882, -6.47, 19.994], [-3.334, -7.409, 19.994], [-0.164, -13.044, 19.994], [1.59, -10.54, 19.994], [-2.626, -11.479, 19.994], [2.299, -14.61, 19.994], [-1.917, -15.549, 19.994], [-1.935, -2.87, 19.995], [-0.181, -0.365, 19.995], [0.191, -15.079, 19.995], [-1.226, -6.94, 19.995], [0.528, -4.435, 19.995], [-3.689, -5.374, 19.995], [-0.518, -11.009, 19.995], [1.236, -8.505, 19.995], [-2.98, -9.444, 19.995], [1.945, -12.575, 19.995], [-2.272, -13.514, 19.995], [-3.689, -5.374, 22.107], [-1.935, -2.87, 22.107], [-0.181, -0.365, 22.107], [-2.98, -9.444, 22.107], [-1.226, -6.94, 22.107], [0.528, -4.435, 22.107], [-2.272, -13.514, 22.107], [-0.518, -11.009, 22.107], [1.236, -8.505, 22.107], [0.191, -15.079, 22.107], [1.945, -12.575, 22.107], [-1.581, -4.905, 22.107], [0.173, -2.4, 22.107], [-4.043, -3.339, 22.107], [-0.872, -8.974, 22.107], [0.882, -6.47, 22.107], [-3.334, -7.409, 22.107], [-0.164, -13.044, 22.107], [1.59, -10.54, 22.107], [-2.626, -11.479, 22.107], [2.299, -14.61, 22.107], [-1.917, -15.549, 22.107]]}, "notes_on_the_results": {"warnings": ["The ceramic's top, from which the height is taken, is at its highest Pt, and 0.39 Å above the bare face's. Of the atoms in its outer 1 Å, 2 of 7 Pt have risen by 0.30 to 0.39 Å. The rest have kept their heights within 0.1 Å."]}, "run_times": ["search of a film's placings with PET-MAD (151 atoms): 103 s on 16 vCPUs (AMD EPYC).", "r²SCAN+rVV10 relaxation of a slab, 5 runs (63 to 151 atoms): 64 to 377 s each on 16 vCPUs (AMD EPYC, Intel Xeon)."]}